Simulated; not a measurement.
{"step": "WCl3* → WCl2* + Cl*", "face": "tetragonal WSi₂(112)", "about": "Part of a network of reactions for the thermal atomic layer deposition of WSi2 on itself. The slab was cut from the crystal at rev-vdW-DF2's lattice (a = 3.226, c = 7.858 Å), and is 8.4 Å thick, with its lowest 57% of atoms held and Si outermost. In rev-vdW-DF2 it had the lowest surface energy of 19 endings of 9 low-index faces that aren't polar, each in its smallest cell, at chemical potentials midway between those of the film's equilibria with its two neighbouring solids. In rev-vdW-DF2's tests of this slab with Cl, CO and an adatom, a finer k-mesh than the energies' moved an energy of adsorption by up to 0.005 eV (0.3%), a wider cell (where the site was the same) by 0.04 eV (2.4%), and more held layers by 0.09 eV (5.5%), where the percentages are of those energies' mean size. Its outer atoms shift off their symmetric places, in patterns that lie within 0.02 eV a cell of one another. The film is taken to be this form of the crystal, though it may grow in another, or be amorphous.", "method": "Plane-wave PAW DFT in our DFT code. rev-vdW-DF2 made the structures and vibrations, from starts that learned potentials proposed, and r²SCAN+rVV10, optB88-vdW and RPBE are single points on those structures. optB88-vdW is close kin to rev-vdW-DF2, so their agreement shows little, and RPBE has no dispersion, so it binds large fragments too weakly. A star marks what is adsorbed. Each fragment is alone in its cell on a clean face, where a film that grows is crowded and rough. Energies are electronic, with no zero-point energy unless they say so. The slab is W24Si60, with its lowest 48 atoms held, in a cell of 1.24 nm² by 25 Å, with a dipole correction. Its k-mesh is 2×2 shifted for structures and 3×3 for energies, which are extrapolated from a Gaussian smearing of 0.2 eV. Each energy had a search for lower electronic states. rev-vdW-DF2's also tested for a magnet, and the other methods have spin only where it found one. Wavenumbers are with the slab held still, so by the reduced mass the stretch of a bond to one of its atoms is too low, by up to about half where that atom is much the lighter. Reactants and products are each at their lowest found, and apart, from runs that aren't among those timed here. Atoms count as bonded within 1.22 times the sum of their covalent radii plus 0.1 Å, and hollows of different stacking aren't told apart.", "search": "The learned potential PET-MAD began 18 scans and 40 guesses with the bonds half made, and refined the lowest, which it also tried at 24 other places. Another learned potential climbed from 32 copies of the lowest tops. DFT tried 1 of the lowest paths, and a lower one may exist. Moves between sites and conformers are taken to be faster than the step. One calculator jumped between all these structures, which is the likely cause of any warning on its trajectory's energy.", "known_errors": ["Against 15 barriers of small molecules on Ru, Rh, Ir and NiAl, derived from measurements (three are those of functionals that match molecular beams, one of them RPBE), the mean absolute error was 0.41 eV (46% of the mean size) in rev-vdW-DF2, 0.50 (55%) in r²SCAN+rVV10, 0.35 (39%) in optB88-vdW and 0.16 (18%) in RPBE. On average rev-vdW-DF2 put the 7 from the gas 0.56 eV (77%) too low, the 5 splittings on the surface 0.29 eV (31%) too low and the 3 recombinations 0.28 eV (22%) too high. In rev-vdW-DF2, 29 differences between them of over 0.2 eV (0.87 on average) were 58% off, and 86% had the right sign. So rev-vdW-DF2 missed our pass mark (0.2 eV and 25%, with differences under 50% off and 85% right in sign). RPBE met it. Trends between faces are barely tested. No measured case had a halogen, a precursor or a large ligand, or was on Mo or a silicide.", "In all 26 whole reactions that were checked against tabulated enthalpies (of metal halides, carbonyls and RuO₄), all four methods put the way from the gaseous precursor to the film too far uphill, by a mean 1.6 to 1.9 eV a molecule (47% to 57% of the mean size). Their spread doesn't show this error, and how it's shared among the steps is unknown.", "A random 162 steps were searched again on PET-MAD alone, about three times as hard and from another seed. In rev-vdW-DF2 its top was over 0.1 eV lower (about 14% of a typical barrier) in 24, and that much higher in 11. Only 10 of the lower ones were converged saddles that lead to the products, and those were at most 0.5 eV lower.", "As a test of the program alone, VASP made r²SCAN+rVV10 single points on the same structures for 1099 steps of smaller fragments without spin. Its barriers differed from our DFT code's by a mean 0.004 eV (0.6% of their mean size), and by at most 0.03."], "outcome": "The top is a saddle that was converged on DFT's forces, with a negative curvature along its mode. DFT relaxations from its two sides gave the structures before and after it. Those could stop at 0.05 eV/Å, so either may be a shelf and no true minimum.", "top_above_the_reactants_eV": {"rev-vdW-DF2": 0.01, "r²SCAN+rVV10": 0.02, "optB88-vdW": 0.0, "RPBE": -0.03, "range": "0.05 eV, of values near zero (0.02 eV without RPBE)"}, "reaction_energy_eV": {"rev-vdW-DF2": -0.4, "r²SCAN+rVV10": -0.47, "optB88-vdW": -0.42, "RPBE": -0.6, "range": "0.20 eV, 42% of their mean size (0.07 eV without RPBE)", "signs": "agree"}, "rates": {"about": "By transition-state theory, at kT/h over the highest in free energy of the top and the two sides, with no tunnelling, diffusion or count of equivalent paths. Where two fragments meet, a constant is per site, and is to be multiplied by both coverages. The adsorbate's atoms vibrate harmonically on a rigid slab, with imaginary modes and those under 50 cm⁻¹ raised to that, which understates the entropy of what is loosely bound.", "°C": [200, 300, 400], "forward": {"rev-vdW-DF2_zero_point_change_to_the_top_eV": 0.0, "rev-vdW-DF2_prefactor_over_the_top_at_300_°C_per_s": "2.2e+12", "log10_rate_constant_per_s": {"rev-vdW-DF2": [12.2, 12.3, 12.3], "r²SCAN+rVV10": [12.2, 12.2, 12.2], "optB88-vdW": [12.4, 12.4, 12.4], "RPBE": [12.7, 12.6, 12.6], "range": [0.5, 0.4, 0.4], "range_without_RPBE": [0.2, 0.2, 0.2]}}, "backward": {"rev-vdW-DF2_zero_point_change_to_the_top_eV": 0.0, "rev-vdW-DF2_prefactor_over_the_top_at_300_°C_per_s": "1.4e+12", "log10_rate_constant_per_s": {"rev-vdW-DF2": [7.8, 8.5, 9.1], "r²SCAN+rVV10": [7.0, 7.9, 8.5], "optB88-vdW": [7.7, 8.5, 9.0], "RPBE": [6.1, 7.2, 7.9], "range": [1.7, 1.3, 1.2], "range_without_RPBE": [0.8, 0.6, 0.6]}}}, "in_rev-vdW-DF2": {"apart": {"WCl3*": "W to 5 Si and 2 W; Cl to 1 Si (×2)", "WCl2*": "W to 5 Si and 2 W; Cl to 1 Si", "Cl*": "Cl to 1 Si"}, "along_the_path": {"before": {"eV_against_the_top_on_the_structures_mesh": -0.02, "parting_W1–Cl4_Å": 2.73, "bonded": "W to 5 Si and 2 W; Cl to 1 Si (×2)"}, "top": {"eV_against_the_top_on_the_structures_mesh": 0.0, "parting_W1–Cl4_Å": 3.03, "bonded": "W to 5 Si and 2 W; Cl to 1 Si (×2)"}, "after": {"eV_against_the_top_on_the_structures_mesh": -0.05, "parting_W1–Cl4_Å": 3.62, "bonded": "W to 5 Si and 2 W; Cl to 1 Si (×2)"}}, "at_the_top": {"bonds_to_the_slab_Å": {"W1–Si(s)": [2.46, 2.5, 2.51, 2.53, 2.62], "W1–W(s)": [3.12, 3.17], "Cl2–Si(s)": [2.2], "Cl4–Si(s)": [2.15]}, "own_bonds_Å": {"W1–Cl2": 2.7, "W1–Cl3": 2.4}, "bader_charge_e": -1.4, "bader_charges_e": {"W1": 0.52, "Cl2": -0.66, "Cl3": -0.57, "Cl4": -0.69}, "work_function_eV": {"clean": 4.63, "with_it": 5.23}, "d_band_centre_of_the_bonded_atoms_when_clean_eV": -0.31, "largest_move_of_a_slab_atom_Å": 0.35, "wavenumbers_cm-1": "33i 61 73 83 99 127 138 143 159 274 291 310", "structure_Å": "W1 0.00 0.00 0.68; Cl2 -2.12 0.57 2.25; Cl3 1.24 1.08 2.42; Cl4 0.74 -2.48 2.26; Si(s) -0.03 -0.08 -1.83; W(s) -0.82 2.36 -1.19; W(s) 2.42 -0.85 -1.20; Si(s) -1.63 -1.68 -0.49; Si(s) 1.58 1.52 -0.43; Si(s) -2.33 0.68 0.07; Si(s) 0.73 -2.35 0.12"}}, "run_times": ["a search for a fragment's poses with the learned potential PET-MAD (88 atoms): 734 s on 16 vCPUs (AMD EPYC).", "a search for a step's saddles with the learned potential PET-MAD (88 atoms): 1,035 s on 16 vCPUs (AMD EPYC).", "rev-vdW-DF2 search for a saddle and its ends in our DFT code, with the learned potential PET-MAD choosing the steps (88 atoms): 330 s on 16 vCPUs (AMD EPYC).", "rev-vdW-DF2 relaxation of a slab in our DFT code (84 atoms): 26 s on 16 vCPUs (AMD EPYC).", "rev-vdW-DF2 single point on a slab in our DFT code, with a search for lower electronic states, 3 runs (84 to 88 atoms): 16 to 362 s each on 16 vCPUs (AMD EPYC).", "r²SCAN+rVV10 single point on a slab in our DFT code, with a search for lower electronic states, 2 runs (84 to 88 atoms): 82 to 144 s each on 16 vCPUs (AMD EPYC).", "optB88-vdW single point on a slab in our DFT code, with a search for lower electronic states, 2 runs (84 to 88 atoms): 29 to 48 s each on 16 vCPUs (AMD EPYC).", "RPBE single point on a slab in our DFT code, with a search for lower electronic states, 2 runs (84 to 88 atoms): 19 to 33 s each on 16 vCPUs (AMD EPYC).", "searches for saddles and their ends with a learned potential, and not DFT (88 atoms): 27 s on one shared H100.", "rev-vdW-DF2 force constants of an adsorbate by finite differences in our DFT code (88 atoms): 407 s on 16 vCPUs (AMD EPYC)."]}